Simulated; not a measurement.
{"formula": "Li2AgAsO4", "space_group": "I-42m", "property": "band gap", "method": {"name": "HSE06, without phonons or spin–orbit coupling, but for the values that name the coupling", "program": "dft", "known_error": "In our tests on 80 compounds of Cu or Ag, HSE06 missed the measured gap by 0.35 eV on average, and was usually too narrow."}, "notes": ["HSE06's band edges were sought on its k-mesh, at points where the ground state's bands lie at or near their edges, and where its own levels pointed to a narrower gap. So a place that symmetry doesn't fix is usually taken from those bands, and is only rough.", "Coordinates of k are in the reciprocal axes of the conventional cell."], "values": {"band_gap_eV": 3.16, "gap_type": "indirect", "valence_top_at": "near k = (0.62, 0, 0)", "conduction_bottom_at": "Γ", "least_direct_gap_eV": 4.1, "least_direct_gap_at": "Γ", "band_gap_with_spin_orbit_eV": 3.1}, "structure": {"cell": {"a": 4.942, "c": 7.62}, "sites": [["Li", "4d", 0, 0.5, 0.25], ["Ag", "2a", 0, 0, 0], ["As", "2b", 0, 0, 0.5], ["O", "8i", 0.1956, 0.1956, 0.368]], "relaxed_in": "r²SCAN", "starting_structure": "a calculated one from the Alexandria database"}, "ground_state": {"method": "r²SCAN", "program": "dft", "energy_above_hull_meV_per_atom": 22, "band_gap_eV": 1.92, "magnetic_order": "none"}, "notes_on_the_results": {"notes": ["The gap with spin–orbit coupling is HSE06's, less the 0.06 eV that the coupling takes from the gap in r²SCAN on this structure."]}, "run_times": {"this_property": ["HSE06 single point with band energies (8 atoms, 5×5×5 k-mesh, bands at 3 k-points): 30 s on 16 vCPUs (Intel Xeon).", "r²SCAN+SOC single point with band energies (8 atoms, 5×5×5 k-mesh, with a search for the band edges over many further k-points): 26 s on 16 vCPUs (Intel Xeon).", "Together these used 15 vCPU-minutes.", "Of these, the runs added for a study of the band edges with spin–orbit coupling (methods run: r²SCAN+SOC) used 6.9 vCPU-minutes.", "A calculation may also rest on runs that weren't added for it."]}}